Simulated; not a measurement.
{"title": "A matched pair for the selective deposition of HfO₂: Hf(NMe₂)₄, with hexyne as the inhibitor, on TaN(100) and on HfO₂", "precursor": "Hf(NMe₂)₄ [tetrakis(dimethylamido)hafnium]", "inhibitor": "hexyne [3-hexyne]", "co-reactant": "H₂O [water]", "series": ["Selective deposition: Hf(NMe₂)₄ [tetrakis(dimethylamido)hafnium], after hexyne [3-hexyne], on two surfaces. The first is each member in turn, and the second is amorphous HfO₂ with 6.7 OH per nm²", "Selective deposition: Hf(NMe₂)₄ [tetrakis(dimethylamido)hafnium], after each inhibitor, on two surfaces. The first is bare cubic TaN(100), distorted, and the second is amorphous HfO₂ with 6.7 OH per nm²"], "method": "Plane-wave PAW DFT, on periodic slabs. Learned potentials quenched any glass and proposed the poses and paths, and r²SCAN+rVV10 refined the lowest, so it gives the structures, bond lengths and charges. The other functionals' energies are single points on those structures, with hybrids only where the slab has a gap. A lower pose or path may exist, and only a few sorts of first reaction were searched. On a layer those were up to three sorts at what is left of the surface, and one attack on the inhibitor.", "known_errors": "Such calculations failed our test of whether they predict a measured selectivity. A kinetic rule, which we fixed beforehand, turned their energies into a call of growth on one surface, on the other, or with no selectivity. It was right for 22 of 50 published cases (44%), where always saying “no selectivity” is right for 25. Of the 25 selective cases it got 6 and had 3 backwards, and it called 9 of the other 25 selective. Where all the functionals agreed it was right for 19 of 38. On 24 further cases it got 11, as does that same guess. This tests the slabs, the energies and that rule together, and says nothing of any one energy's accuracy. The simpler comparisons of rates that are given here weren't tested themselves, and neither they nor the methods' agreement should be read as a forecast of whether or where a film grows. Each surface is one small, ideal patch, which is taken to stay as it is. A rate is that of the most reactive site that was found, however scarce, so a face with few such sites can seem as reactive as one with many. Steps, grain boundaries, dirt, later reactions, the precursor's decomposition in the gas and the growth of nuclei are left out, so a ratio of first steps' rates isn't a film's selectivity. This method's transition states missed our check against measurements: r²SCAN+rVV10 put 18 of 19, mostly of small molecules on silicon and metals, lower against the gas than experiments do, and was off by 0.38 eV on average (76% of their mean size, or 3.7 decades in a rate at 250 °C), and rev-vdW-DF2 by 0.30 eV (59%). A second check judged r²SCAN+rVV10's mean errors by pass marks that we fixed beforehand. Its measurements are mostly of small molecules, and its desorptions mostly of weakly bound ones, near 200 K. The 55 free-energy barriers to desorption from metals were 22% off, mostly too high, which passes, but is no better than guessing one value for all (rev-vdW-DF2 was 30% off, mostly too low, and misses). Without Au and Ag r²SCAN+rVV10's error is 32%, which would miss. The 31 on bare oxides and graphite were 18% off, which passes (rev-vdW-DF2 was 29% off, and misses). The 20 prefactors of desorption were 1.5 decades off, mostly too high, which only just passes, but is no better than guessing one value for all. The 16 free-energy barriers to a first reaction on metals were 26% off, mostly too low, which misses (rev-vdW-DF2 was 26% off, mostly too low, and misses). The 14 free-energy barriers to a layer's decomposition on metals were 51% off, mostly too high, which misses, and is no better than guessing one value for all (rev-vdW-DF2 was 50% off, and misses). The worst was four times too high, in a perfect layer that left its fragments no free site, and 3 more layers gave no value. The 10 chances that a precursor reacts at a collision were 4.2 decades off, too high in 8, which misses, and is no better than guessing one value for all (rev-vdW-DF2 was 4.0 decades off, too high in 8, and misses). About half of those references are our estimates from the dose that saturates a face, whereas the calculation is for its best site. The 12 chances that H₂ or CH₄ reacts at a collision with a metal were 1.6 decades off, too high in 12, which passes (rev-vdW-DF2 was 1.0 decades off, too high in 10, and passes). The 43 full layers' densities were 27% off, which misses. On metals the outcome was right for 42 of 43 molecules that react on heating, and 18 of 27 that leave whole, which misses. Another 5 of its slowest cases hadn't ended. No rate was checked for a precursor of Mo, Ru or Hf, on a native oxide, or for any precursor on a layer. The TaN(100) slab isn't in its lowest form. The values here count from the slab as it was prepared, unless they say otherwise. We didn't test whether a state has taken a lower form. Our TaN(100) has only three planes, which may be too few. ", "definitions": "Energies are electronic ones, in eV, with no zero-point term. A binding energy, a top and a reaction energy count from the surface and the molecule apart, and are negative where they lie lower. A reaction's top is its highest saddle, or what stands in for one, and its products may lie higher still. Its barrier is that top above the whole molecule's bound state, as it's given. No barrier was searched between that state and the gas or a path's start, so the desorption barrier is taken as the binding's size. A reaction's values are those of the site where its path was followed, and its product may lie lower at another. A table of the fastest reaction's rates takes each method's own fastest at each temperature. But on a layer each reaction's way in from the gas was followed too, and gives the top where it's the harder step. A layer's loss counts from the intact layer, with any co-reactant apart. It's that of one of the better-held molecules, so a weaker one may go sooner, and the last ones later. A method that has no value for it is given r²SCAN+rVV10's in the fates. Those and the uptakes are a freshly dosed layer's, before any co-reactant. A star marks what is bound to the surface, and ·H a molecule or ligand that has taken up a hydrogen.", "rates": {"about": "Rates are by transition-state theory, from each named method's energies on r²SCAN+rVV10's structures, with a value for each temperature. The spread is the range of the methods' logarithms. rev-vdW-DF2 and optB88-vdW are close kin, so their agreement shows little. Gases are ideal, with their translation, rigid rotation, symmetry number and spin. Calculated vibrations are r²SCAN+rVV10's harmonic ones, of the whole molecule and of the surface's light atoms that it engages. A small imaginary one counts as real, and any under 50 cm⁻¹ is raised to that. Estimated vibrations come from a rule of ours, which turns a gas's rigid motions into soft vibrations and is fitted to calculated ones, so their prefactors are only typical ones. On 919 calculated states, most of them outside that fit, it misses the free energy's thermal part by 12% on average (about 13-fold in a rate at 280 °C), and by far more with bulky ligands, so it's shifted to match a like calculated state where there is one. For a bulky precursor that is bonded or reacting on an insulator's layer, that shift instead comes from fits of ours to how tightly its structure is held, made on about 4,000 calculated states. With each face left out in turn, they miss those states' thermal part by 5% on average (about threefold in a rate at 250 °C). They're less sure in the most crowded states, and at a top that is no saddle. On a conductor's layer the same fits are used, and are less sure, since they were made on insulators. They're corrected there by half of their mean miss on the clean face, for that precursor or else for others. Every site is taken to cover 0.2 nm², to match the calculated one, to ignore its neighbours and to trap each molecule that strikes it while it's empty. Desorption follows from that by detailed balance. “At once” marks a constant over kT/h, about 10¹³ s⁻¹, where this theory fails and no spread is given. A reaction's rate is how fast an unreacted site is converted for good, if that were its only reaction. A product can fall back until its by-product leaves, or until a further step uses it up, which is assumed to take a second. Only the time that a site spends unreacted is counted, so a rate can exceed that step's. A layer's group that leaves as a molecule counts as lost only once it's in the gas. An H atom that splits off an arriving molecule on a metal is assumed not to return. The rate includes the wait for a molecule, so it can't exceed the collisions, and methods that all reach that limit may still differ on the barrier. Tunnelling, other conformers and a weakly bound molecule's free gliding are left out, so the spread isn't the whole error. These are single steps on an ideal face, and not rates of growth.", "celsius": [150, 250, 350], "pressures_Pa": {"precursor": 10, "inhibitor": 100, "co-reactant": 100}}, "surfaces": {"TaN(100)": {"is": "bare cubic TaN(100), distorted", "note": "Real cubic TaN has vacancies. This perfect, thin slab distorts, which lifts one top N in four and lowers the energy by about 0.17 eV for each top Ta. That pattern is this cell's, not a measured one, and an adsorbate can change it.", "work_function_eV": {"r²SCAN+rVV10": 3.34}}, "HfO₂": {"is": "amorphous HfO₂ with 6.7 OH per nm²", "note": "This is one patch of 1.2 nm² of one glass, whose sites differ from each other and from other patches'.", "slab's_band_edges_from_the_vacuum_eV": {"r²SCAN+rVV10": {"highest_filled": -5.69, "lowest_empty": -1.4}, "HSE06-D3(BJ)": {"highest_filled": -6.39, "lowest_empty": -1.07}}}}, "precursor_on_the_clean_surfaces": {"TaN(100)": {"cell": "1.54 nm², 96 atoms before the gas, 3×3 k-points and 510 eV", "doubts": ["Some of these results are doubtful; see the notes after them."], "whole_molecule": {"held_by": "1 bond between its Hf and the face's N and 3 bonds between its N and the face's Ta", "shortest_distances_Å": {"its Hf to the face's N": 2.03, "its N to the face's Ta": 2.22}, "its_most_stretched_bond": "Hf–N, by 14%", "bader_charge_of_the_bound_molecule_e": -0.27, "binding_energy_eV": {"r²SCAN+rVV10": -4.35, "rev-vdW-DF2": -3.4, "optB88-vdW": -3.75, "spread": "0.95 eV (22%)"}, "vibrations": "calculated", "desorption": {"log10_rate_constant_per_second": {"r²SCAN+rVV10": [-26.6, -16.9, -10.4], "rev-vdW-DF2": [-15.3, -7.8, -2.7], "optB88-vdW": [-19.4, -11.1, -5.5], "spread": [11.3, 9.1, 7.7]}}}, "fastest_reaction_by_r²SCAN+rVV10_at_250_C": {"equation": "Hf(NMe₂)₄ → C₈H₂₃HfN₄* + H*, by C–H scission, on the face's metal atoms", "doubts": ["Its top is the highest structure on the lowest way through all that DFT's search calculated, and may be no true saddle.", "Some of these results are doubtful; see the notes after them."], "sort": "scission of one of its C–H bonds on the face's metal atoms", "lengths_at_its_top_Å": {"C–H, parting": 1.41}, "bader_charge_of_the_gas's_atoms_at_its_end_e": -1.15, "barrier_eV": {"r²SCAN+rVV10": 0.57, "rev-vdW-DF2": 0.42, "optB88-vdW": 0.54, "spread": "0.15 eV (26%)"}, "reaction_energy_eV": {"r²SCAN+rVV10": -4.74, "rev-vdW-DF2": -3.88, "optB88-vdW": -4.1, "spread": "0.86 eV (18%)"}, "vibrations": "calculated", "notes_on_the_results": {"doubts": ["An approximate top stands in for its transition state, so its rate is rough. By r²SCAN+rVV10 at 250 °C its H could return within a second, so its rate holds only if that H is carried off.", "Its reaction energy is that of a lower form of the product, to which no way was calculated."]}}, "log10_rate_of_the_fastest_reaction_per_site_per_second": {"r²SCAN+rVV10": [4.1, 4.1, 4.0], "rev-vdW-DF2": [4.1, 4.1, 4.0], "optB88-vdW": [4.1, 4.1, 4.0], "spread": [0.0, 0.0, 0.0]}, "other_reactions": [{"equation": "Hf(NMe₂)₄ → Hf(NMe₂)₃* + NMe₂*", "r²SCAN+rVV10": {"reaction_energy_eV": -4.38}, "notes_on_the_results": {"doubts": ["At 250 °C its product mostly falls back."]}}, {"equation": "Hf(NMe₂)₄ → C₈H₂₃HfN₄* + H*, by C–H scission, with the H going to the face's N", "no_result": "DFT followed it, but its top, its product or its rate was unsound, so its values are left out. As calculated it wasn't clearly faster than those that are given, though it might be."}], "notes_on_the_results": {"doubts": ["The face has rearranged under the bound molecule, in that 2 of its Ta–N bonds parted. The binding includes that, and no barrier to it was searched for.", "The single point of the bound molecule has a force of 0.12 eV/Å, where the run that made its structure had 0.02. That run had no spin, and the single point has moments."]}}, "HfO₂": {"cell": "1.19 nm², 105 atoms before the gas, 1×1 k-points and 540 eV", "doubts": ["Some of these results are doubtful; see the notes after them."], "whole_molecule": {"held_by": "1 bond between its Hf and the face's O, 1 bond between its N and the face's Hf and 1 hydrogen bond between its N and the face's H", "shortest_distances_Å": {"its Hf to the face's O": 2.13, "its N to the face's Hf": 2.33, "its N to the face's H": 1.88}, "its_most_stretched_bond": "Hf–N, by 11%", "bader_charge_of_the_bound_molecule_e": 0.07, "binding_energy_eV": {"r²SCAN+rVV10": -2.19, "rev-vdW-DF2": -1.83, "optB88-vdW": -2.14, "HSE06-D3(BJ)": -2.18, "ωB97M-V": -2.24, "spread": "0.41 eV (19%)"}, "vibrations": "calculated", "desorption": {"log10_rate_constant_per_second": {"r²SCAN+rVV10": [-2.5, 2.2, 5.5], "rev-vdW-DF2": [1.7, 5.7, 8.3], "optB88-vdW": [-1.9, 2.7, 5.9], "HSE06-D3(BJ)": [-2.4, 2.3, 5.5], "ωB97M-V": [-3.2, 1.7, 5.0], "spread": [4.9, 4.0, 3.3]}}}, "fastest_reaction_by_r²SCAN+rVV10_at_250_C": {"equation": "O–H* + Hf(NMe₂)₄ → O–Hf(NMe₂)₃* + HNMe₂", "doubts": ["Some of these results are doubtful; see the notes after them."], "sort": "exchange of its NMe₂ with the face's O–H", "lengths_at_its_top_Å": {"O–H, parting": 1.1, "H–N, forming": 1.5, "Hf–O, forming": 2.56}, "barrier_eV": {"r²SCAN+rVV10": 0.13, "rev-vdW-DF2": 0.16, "optB88-vdW": 0.12, "HSE06-D3(BJ)": 0.13, "ωB97M-V": 0.11, "spread": "0.05 eV (38%)"}, "desorption_barrier_of_the_by_product_eV": {"r²SCAN+rVV10": 1.08, "rev-vdW-DF2": 0.94, "optB88-vdW": 1.08, "HSE06-D3(BJ)": 0.92, "ωB97M-V": 1.17, "spread": "0.25 eV (23%)"}, "vibrations": "calculated and estimated", "notes_on_the_results": {"doubts": ["Another proposed path, which might be lower, came to nothing in DFT."]}}, "log10_rate_of_the_fastest_reaction_per_site_per_second": {"r²SCAN+rVV10": [4.1, 4.1, 4.0], "rev-vdW-DF2": [4.1, 4.1, 3.9], "optB88-vdW": [4.1, 4.1, 4.0], "HSE06-D3(BJ)": [4.1, 4.1, 4.0], "ωB97M-V": [4.1, 4.1, 4.0], "spread": [0.0, 0.0, 0.1]}, "other_reactions": [{"equation": "Hf(NMe₂)₄ → HfC₈H₂₄N₄(H)*, with what it took from the face in brackets", "no_result": "DFT followed it, but its top, its product or its rate was unsound, so its values are left out. As calculated it wasn't clearly faster than those that are given, though it might be."}, {"equation": "Hf(NMe₂)₄ → Hf(NMe₂)₃* + NMe₂*", "no_result": "DFT followed it, but its top, its product or its rate was unsound, so its values are left out. As calculated it wasn't clearly faster than those that are given, though it might be."}], "notes_on_the_results": {"doubts": ["The face has rearranged under the bound molecule, in that 1 of its Hf–O bonds parted. The binding includes that, and no barrier to it was searched for."]}}}, "inhibitor_on_the_clean_surfaces": {"TaN(100)": {"cell": "1.54 nm², 96 atoms before the gas, 3×3 k-points and 510 eV", "doubts": ["Some of these results are doubtful; see the notes after them."], "whole_molecule": {"held_by": "2 bonds between its C and the face's Ta", "shortest_distances_Å": {"its C to the face's Ta": 2.06}, "its_most_stretched_bond": "C–C, by 10%", "bader_charge_of_the_bound_molecule_e": -0.75, "binding_energy_eV": {"r²SCAN+rVV10": -2.47, "rev-vdW-DF2": -2.07, "optB88-vdW": -2.24, "spread": "0.40 eV (16%)"}, "vibrations": "calculated", "desorption": {"log10_prefactor_per_second_at_250_C": 18.2, "log10_rate_constant_per_second": {"r²SCAN+rVV10": [-10.6, -5.0, -1.3], "rev-vdW-DF2": [-5.8, -1.2, 1.9], "optB88-vdW": [-7.8, -2.8, 0.6], "spread": [4.8, 3.8, 3.2]}}}, "fastest_reaction_by_r²SCAN+rVV10_at_250_C": {"equation": "hexyne → C₆H₉* + H*, by C–H scission, on the face's metal atoms", "sort": "scission of one of its C–H bonds on the face's metal atoms", "lengths_at_its_top_Å": {"C–H, parting": 1.52}, "bader_charge_of_the_gas's_atoms_at_its_end_e": -1.6, "barrier_eV": {"r²SCAN+rVV10": 1.11, "rev-vdW-DF2": 1.16, "optB88-vdW": 1.21, "spread": "0.10 eV (9%)"}, "top_eV": {"r²SCAN+rVV10": -1.36, "rev-vdW-DF2": -0.9, "optB88-vdW": -1.03, "spread": "0.46 eV (34%)"}, "reaction_energy_eV": {"r²SCAN+rVV10": -3.01, "rev-vdW-DF2": -2.48, "optB88-vdW": -2.68, "spread": "0.53 eV (18%)"}, "vibrations": "calculated", "log10_prefactor_per_second_at_250_C": 11.9}, "log10_rate_of_the_fastest_reaction_per_site_per_second": {"r²SCAN+rVV10": [0.3, 2.5, 4.0], "rev-vdW-DF2": [-0.3, 2.0, 3.6], "optB88-vdW": [-0.8, 1.6, 3.3], "spread": [1.1, 0.9, 0.7]}, "other_reactions": [{"equation": "hexyne → C₆H₁₀*, with new covalent bonds", "doubts": ["Some of these results are doubtful; see the notes after them."], "r²SCAN+rVV10": {"reaction_energy_eV": -2.34}, "notes_on_the_results": {"doubts": ["At 250 °C its product mostly falls back.", "Its reaction energy is that of a lower form of the product, to which no way was calculated."]}}, {"equation": "hexyne → C₆H₉* + H*, by C–H scission, with the H going to the face's N", "r²SCAN+rVV10": {"top_eV": -1.04, "reaction_energy_eV": -2.27}, "notes_on_the_results": {"doubts": ["At 250 °C its product mostly falls back."]}}], "notes_on_the_results": {"doubts": ["The single point of the bound molecule has a force of 0.14 eV/Å, where the run that made its structure had 0.03. That run had no spin, and the single point has moments."]}}, "HfO₂": {"cell": "1.19 nm², 105 atoms before the gas, 1×1 k-points and 540 eV", "whole_molecule": {"held_by": "no bond or hydrogen bond, going by distances", "shortest_distances_Å": {"its C to the face's Hf": 2.91}, "bader_charge_of_the_bound_molecule_e": 0.02, "binding_energy_eV": {"r²SCAN+rVV10": -0.95, "rev-vdW-DF2": -0.77, "optB88-vdW": -1.01, "HSE06-D3(BJ)": -1.05, "ωB97M-V": -1.04, "spread": "0.28 eV (29%)"}, "vibrations": "calculated", "desorption": {"log10_prefactor_per_second_at_250_C": 17.0, "log10_rate_constant_per_second": {"r²SCAN+rVV10": [6.9, 8.8, 10.1], "rev-vdW-DF2": [9.0, 10.6, 11.6], "optB88-vdW": [6.2, 8.3, 9.6], "HSE06-D3(BJ)": [5.7, 7.9, 9.3], "ωB97M-V": [5.9, 8.0, 9.4], "spread": [3.3, 2.7, 2.3]}}}, "fastest_reaction_by_r²SCAN+rVV10_at_250_C": {"equation": "O–H* + hexyne → O–(hexyne·H)*", "doubts": ["Some of these results are doubtful; see the notes after them."], "sort": "addition of the face's O–H across its C≡C bond", "lengths_at_its_top_Å": {"O–H, parting": 0.99, "O–H, forming": 1.73, "O–C, forming": 2.08}, "bader_charge_of_the_gas's_atoms_at_its_end_e": 0.55, "barrier_eV": {"r²SCAN+rVV10": 1.72, "rev-vdW-DF2": 1.65, "optB88-vdW": 1.7, "HSE06-D3(BJ)": 1.89, "ωB97M-V": 1.97, "spread": "0.32 eV (19%)"}, "top_eV": {"r²SCAN+rVV10": 0.77, "rev-vdW-DF2": 0.88, "optB88-vdW": 0.69, "HSE06-D3(BJ)": 0.84, "ωB97M-V": 0.93, "spread": "0.24 eV (31%)"}, "reaction_energy_eV": {"r²SCAN+rVV10": -1.93, "rev-vdW-DF2": -1.78, "optB88-vdW": -1.92, "HSE06-D3(BJ)": -2.05, "ωB97M-V": -1.83, "spread": "0.27 eV (14%)"}, "vibrations": "calculated", "log10_prefactor_per_second_at_250_C": 10.8, "notes_on_the_results": {"doubts": ["Its top is that of an earlier step, on the one way that DFT traced back from its path's start, and another way might be lower."]}}, "log10_rate_of_the_fastest_reaction_per_site_per_second": {"r²SCAN+rVV10": [-10.8, -8.9, -7.6], "rev-vdW-DF2": [-12.0, -9.9, -8.5], "optB88-vdW": [-9.8, -8.1, -6.9], "HSE06-D3(BJ)": [-11.8, -9.6, -8.2], "ωB97M-V": [-12.8, -10.4, -8.9], "spread": [3.0, 2.3, 2.0]}}}, "inhibitor_layers": {"TaN(100)": {"form": "a layer of C₆H₉ from hexyne, held by C–Ta bonds (hexyne → C₆H₉* + ½ H₂)", "doubts": ["Some of these results are doubtful; see the notes after them."], "molecules_in_the_cell": 5, "molecules_per_nm2": 3.2, "height_Å": 4.8, "bonds_to_the_face": {"C–Ta": {"for_each_molecule": 3.0, "mean_Å": 2.12}}, "share_of_the_face_hidden_from_above": 0.98, "widest_opening_from_above_Å": 0.7, "widest_opening_with_one_missing_Å": 4.1, "energy_of_adding_the_first_eV": {"r²SCAN+rVV10": -2.4, "rev-vdW-DF2": -2.0, "optB88-vdW": -2.19, "spread": "0.40 eV (17%)"}, "loss_by_H₂O": {"equation": "C₆H₉* + H₂O → hexyne + OH* (one of its paths)", "doubts": ["Some of these results are doubtful; see the notes after them."], "top_eV": {"r²SCAN+rVV10": -0.59, "rev-vdW-DF2": -0.39, "optB88-vdW": -0.39, "spread": "0.20 eV (34%)"}, "note": "In r²SCAN+rVV10 its top is crossed far faster than this, and the rate is set by the escape of what leaves.", "reaction_energy_with_the_by_product_adsorbed_eV": {"r²SCAN+rVV10": -1.76, "rev-vdW-DF2": -1.6, "optB88-vdW": -1.7, "spread": "0.16 eV (9%)"}, "reaction_energy_with_the_by_product_in_the_gas_eV": {"r²SCAN+rVV10": 0.16, "rev-vdW-DF2": -0.01, "optB88-vdW": 0.13, "spread": "0.17 eV (106%)"}, "vibrations": "calculated", "log10_rate_per_molecule_per_second": {"r²SCAN+rVV10": [-2.7, 1.5, 4.3], "rev-vdW-DF2": [1.3, 4.7, 5.0], "optB88-vdW": [-1.5, 2.5, 4.8], "spread": [4.0, 3.2, 0.7]}, "notes_on_the_results": {"doubts": ["The layer is crowded, in that its weakest molecule gains 0.7 eV less than a lone one in r²SCAN+rVV10. Any one molecule's loss can relieve that, so a fast loss may only thin the layer.", "This is of H₂O's binding. The single point of the bound molecule has a force of 0.26 eV/Å, where the run that made its structure had 0.03. That run had no spin, and the single point has moments."]}}, "notes_on_the_results": {"doubts": ["The program warned of the clean slab (uncompensated moments).", "The single point of the cell with 3 molecules lies 0.06 eV below its relaxation's last energy, so the two are in unlike electronic states.", "The program warned of the cell with 5 molecules (changed order)."]}}, "HfO₂": {"no_layer": "No layer was built, since by r²SCAN+rVV10 the whole molecule leaves within a second even at 100 °C, and no reaction that was found would leave a lasting product within an hour at 1 kPa and up to 400 °C."}}, "precursor_on_a_full_layer": {"TaN(100)": {"cell": "1.54 nm², with 171 atoms in the slab and its layer, 3×3 k-points and a cutoff of 510 eV", "not_searched": ["No attack on the inhibitor was searched, since none of the usual sorts suits it and this precursor.", "The clean face's reaction Hf(NMe₂)₄ → C₈H₂₃HfN₄* + H*, by C–H scission, with the H going to the face's N wasn't searched here.", "The products of scission of its Hf–NMe₂ bond didn't keep their bonds as DFT relaxed them."], "whole_molecule": {"held_by": "no bond or hydrogen bond, going by distances", "shortest_distances_Å": {"its H to an inhibitor's H": 2.2}, "height_of_its_Hf_above_the_undisturbed_layer's_highest_heavy_atom_Å": 2.7, "bader_charge_of_the_bound_molecule_e": 0.01, "binding_energy_eV": {"r²SCAN+rVV10": -0.81, "rev-vdW-DF2": -0.69, "optB88-vdW": -1.01, "spread": "0.32 eV (40%)"}, "vibrations": "estimated", "desorption": {"log10_prefactor_per_second_at_250_C": 19.1, "log10_rate_constant_per_second": {"r²SCAN+rVV10": [10.8, 12.4, "at once"], "rev-vdW-DF2": [12.2, "at once", "at once"], "optB88-vdW": [8.4, 10.5, 11.9], "spread": [3.8, null, null]}}}, "fastest_reaction_by_r²SCAN+rVV10_at_250_C": {"equation": "Hf(NMe₂)₄ → C₈H₂₃HfN₄* + H*, by C–H scission, on the face's metal atoms", "doubts": ["Some of these results are doubtful; see the notes after them."], "sort": "scission of one of its C–H bonds on the face's metal atoms", "lengths_at_its_top_Å": {"C–H, parting": 1.76}, "barrier_eV": {"r²SCAN+rVV10": 1.69, "rev-vdW-DF2": 1.8, "optB88-vdW": 1.81, "spread": "0.12 eV (7%)"}, "top_eV": {"r²SCAN+rVV10": 0.89, "rev-vdW-DF2": 1.11, "optB88-vdW": 0.8, "spread": "0.31 eV (35%)"}, "reaction_energy_eV": {"r²SCAN+rVV10": 0.19, "rev-vdW-DF2": 0.42, "optB88-vdW": 0.06, "spread": "0.36 eV (189%)"}, "vibrations": "estimated", "log10_prefactor_per_second_at_250_C": 10.2, "notes_on_the_results": {"doubts": ["By r²SCAN+rVV10 at 250 °C its H could return within a second, so its rate holds only if that H is carried off.", "Its product has a HfC₈H₂₃N₄ with no bond to the face or the layer. Whether that would stay wasn't calculated."]}}, "log10_rate_of_the_fastest_reaction_per_site_per_second": {"r²SCAN+rVV10": [-15.0, -13.1, -11.8], "rev-vdW-DF2": [-17.7, -15.3, -13.6], "optB88-vdW": [-14.0, -12.3, -11.1], "spread": [3.7, 3.0, 2.5]}}}, "precursor_on_a_layer_with_one_molecule_missing": {"TaN(100)": {"cell": "1.54 nm², with 156 atoms in the slab and its layer, 3×3 k-points and a cutoff of 510 eV", "not_searched": ["No attack on the inhibitor was searched, since none of the usual sorts suits it and this precursor.", "The clean face's reaction Hf(NMe₂)₄ → C₈H₂₃HfN₄* + H*, by C–H scission, with the H going to the face's N wasn't searched here."], "whole_molecule": {"held_by": "no bond or hydrogen bond, going by distances", "shortest_distances_Å": {"its H to the face's Ta": 2.28}, "height_of_its_Hf_above_the_undisturbed_layer's_highest_heavy_atom_Å": 0.8, "bader_charge_of_the_bound_molecule_e": 0.04, "binding_energy_eV": {"r²SCAN+rVV10": -1.11, "rev-vdW-DF2": -0.87, "optB88-vdW": -1.24, "spread": "0.37 eV (33%)"}, "vibrations": "estimated", "desorption": {"log10_prefactor_per_second_at_250_C": 19.1, "log10_rate_constant_per_second": {"r²SCAN+rVV10": [7.2, 9.5, 11.0], "rev-vdW-DF2": [10.0, 11.8, 12.9], "optB88-vdW": [5.7, 8.3, 10.0], "spread": [4.3, 3.5, 2.9]}}}, "fastest_reaction_by_r²SCAN+rVV10_at_250_C": {"equation": "Hf(NMe₂)₄ → C₈H₂₃HfN₄* + H*, by C–H scission, on the face's metal atoms", "doubts": ["Some of these results are doubtful; see the notes after them."], "sort": "scission of one of its C–H bonds on the face's metal atoms", "lengths_at_its_top_Å": {"C–H, parting": 2.14}, "barrier_eV": {"r²SCAN+rVV10": 1.24, "rev-vdW-DF2": 1.08, "optB88-vdW": 1.07, "spread": "0.17 eV (14%)"}, "top_eV": {"r²SCAN+rVV10": 0.13, "rev-vdW-DF2": 0.2, "optB88-vdW": -0.17, "spread": "0.37 eV (285%)"}, "reaction_energy_eV": {"r²SCAN+rVV10": -0.89, "rev-vdW-DF2": -0.57, "optB88-vdW": -0.98, "spread": "0.41 eV (46%)"}, "vibrations": "estimated", "log10_prefactor_per_second_at_250_C": 12.1, "notes_on_the_results": {"doubts": ["By r²SCAN+rVV10 at 250 °C its H could return within a second, so its rate holds only if that H is carried off.", "Its saddle wasn't followed down to the reactants and the products.", "The single point of the reaction's top lies 0.06 eV below the run that made its structure, so the two are probably in different electronic states."]}}, "log10_rate_of_the_fastest_reaction_per_site_per_second": {"r²SCAN+rVV10": [-4.0, -3.9, -3.7], "rev-vdW-DF2": [-4.9, -4.6, -4.3], "optB88-vdW": [-0.5, -1.0, -1.3], "spread": [4.4, 3.6, 3.0]}}}, "comparison": {"about": "These are calculated steps on ideal slabs, and no forecast of whether or where a film grows, even where the methods agree. A rule that we built on such steps called 22 of 50 published cases of selective deposition rightly (44%), where always saying “no selectivity” gets 25. What follows comes from the same states as the rates above. The precursor's uptake is how often an empty site gains it for at least a second. Where the bound molecule stays that long, every collision is assumed to count, less any that a calculated saddle before that state turns back. Otherwise it's the collisions times the chance of its likeliest reaction that leaves its central atom there. It has a range where a product can fall back or carry that atom off, or where the whole molecule, if it ignored its neighbours, would fill most sites but leaves within a second, as the further step that uses that state up takes a second or no time. Where r²SCAN+rVV10 has a by-product leave within that second, its calculated exit is the further step, and gives no range. By our own criterion the inhibitor stays where a lone molecule takes the layer's form within 100 s at 100 Pa, and then can't return to the gas within a second. A form that loses an H to a metal, or an acidic one to a bare metallic nitride's N or a metal's adsorbed O (whose hop to the metal is assumed), stays instead unless it's over 0.2 eV uphill in free energy, with that H adsorbed or gone as H₂ at 0.1 Pa, and always where we lack the H's energy. The layer is then taken to be complete, unless heat removes one of its molecules, or takes one over the top of a scission on a metal (other than a β hydrogen's), within a second, which may only thin it, and the precursor then has no rate. Nor has it where a form that wouldn't last crosses such a top, or loses one of two fragments other than H, sooner than it returns to the gas. Otherwise, where no form stays the surface is taken to be clean, though a few molecules may still break there, and where only another form does, whose layer wasn't calculated, the precursor has no rate. A layer is full by our own cut-off on what a further molecule gains, and a missing molecule's site is as it was before the inhibitor came. Further bonds, cross-links and reactions of a molecule's leftover ligands are left out, and only a few sorts of loss were searched. A form that has given off a by-product is assumed not to return, though on a hydroxylated oxide it might, by taking a neighbouring OH's proton.", "the_inhibitor's_fate": {"TaN(100)": {"note": "These leave out its decomposition, which has no calculated rate.", "r²SCAN+rVV10": ["stays unless it decomposes", "stays unless it decomposes", "stays unless it decomposes"], "rev-vdW-DF2": ["stays unless it decomposes", "stays unless it decomposes", "stays unless it decomposes"], "optB88-vdW": ["stays unless it decomposes", "stays unless it decomposes", "stays unless it decomposes"]}, "HfO₂": {"r²SCAN+rVV10": ["reacts too slowly to stay", "reacts too slowly to stay", "reacts too slowly to stay"], "rev-vdW-DF2": ["reacts too slowly to stay", "reacts too slowly to stay", "reacts too slowly to stay"], "optB88-vdW": ["reacts too slowly to stay", "reacts too slowly to stay", "reacts too slowly to stay"], "HSE06-D3(BJ)": ["reacts too slowly to stay", "reacts too slowly to stay", "reacts too slowly to stay"], "ωB97M-V": ["reacts too slowly to stay", "reacts too slowly to stay", "reacts too slowly to stay"]}}, "log10_of_the_precursor's_uptake_on_TaN(100)_over_that_on_HfO₂": {"without the inhibitor": {"r²SCAN+rVV10": [0.0, 0.0, 0.0], "rev-vdW-DF2": [0.0, 0.0, 0.2], "optB88-vdW": [0.0, 0.0, 0.0], "spread": [0.0, 0.0, 0.2]}}, "at_250_C": {"the inhibitor": "By r²SCAN+rVV10, on TaN(100) the inhibitor stays unless it decomposes, and on HfO₂ it reacts too slowly to stay. On TaN(100) H₂O removes a better-held molecule of the layer in very roughly 10^-2 s (C₆H₉* + H₂O → hexyne + OH* (one of its paths), +0.2 eV), which may only thin it, as it's crowded. What that leaves can differ from the calculated gap. On TaN(100) no rate is given for the layer's loss by heat.", "without the inhibitor": "By r²SCAN+rVV10, on TaN(100) the precursor binds by 4.3 eV and stays, and is assumed to be taken up at every collision, which is an upper limit, as any barrier on its way in is left out. On TaN(100) the face has to rearrange to reach its bound state. On HfO₂ the precursor is taken up by reacting (O–H* + Hf(NMe₂)₄ → O–Hf(NMe₂)₃* + HNMe₂), at about 10^4 s⁻¹. Its calculated uptake is within tenfold on the two by all 3 methods. It's over 1 s⁻¹ on both by all 3 methods."}}, "run_times": {"about": "Measured hours of all the calculations that this pair draws on, most of which other records share. A card is a GPU.", "programs": ["dft", "dft", "PET-MAD-S 1.6.0", "dft-python", "simple-dftd3 1.7"], "r²SCAN+rVV10": {"core_hours": 7119.52}, "rev-vdW-DF2": {"core_hours": 348.75}, "optB88-vdW": {"core_hours": 351.17}, "HSE06-D3(BJ)": {"core_hours": 7.58, "card_hours": 0.09}, "ωB97M-V": {"core_hours": 21.6, "card_hours": 0.2}, "searches, and other runs": {"core_hours": 1245.54, "card_hours": 0.25}}}